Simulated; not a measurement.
{"formula": "Hf2Ga", "space_group": "P6_3/mmc", "property": "electric field gradients and quadrupole couplings", "method": {"name": "r²SCAN", "program": "dft", "known_error": "In our tests on 74 crystals, 83 quadrupole couplings of various elements lay typically 10% from the measured ones, and within 25% four times in five, though small ones can be far off."}, "notes": ["The gradients are for atoms at rest. Vzz is the tensor's principal value of largest size. A coupling is the size of eQVzz/h, for the isotope's tabulated quadrupole moment Q (Stone, IAEA, INDC(NDS)-0833, 2021). A site's number counts its element's sites in the structure's order.", "Spin–orbit coupling is left out, which can move the gradients at and beside Hf. In our tests it moved some heavy elements' by next to nothing, and Bi's in Bi₂Se₃ by over half."], "caution": "Some of these results are doubtful; see the notes after them.", "values": {"sites": {"Hf1": {"Vzz_1e21_V_per_m2": 4.12, "asymmetry": 0.0, "isotope": "177Hf", "quadrupole_coupling_size_MHz": 336, "highest_NQR_line_MHz": 71.9}, "Hf2": {"Vzz_1e21_V_per_m2": 16.0, "asymmetry": 0.0, "isotope": "177Hf", "quadrupole_coupling_size_MHz": 1304, "highest_NQR_line_MHz": 279}, "Ga": {"Vzz_1e21_V_per_m2": 1.6, "asymmetry": 0.0, "Vzz_axis": "along c (towards a neighbouring Hf)", "isotope": "69Ga", "quadrupole_coupling_size_MHz": 6.62, "highest_NQR_line_MHz": 3.31}}}, "structure": {"cell": {"a": 4.788, "c": 5.804}, "sites": [["Hf", "2a", 0, 0, 0], ["Hf", "2c", "1/3", "2/3", 0.25], ["Ga", "2d", "1/3", "2/3", 0.75]], "relaxed_in": "r²SCAN", "starting_structure": "a calculated one from the Alexandria database"}, "ground_state": {"method": "r²SCAN", "program": "dft", "energy_above_hull_meV_per_atom": 99, "magnetic_order": "none"}, "notes_on_the_results": {"notes": ["By Löwdin's projections, Ga's p orbital along the axis of Vzz holds 0.84 electrons, and the two across it 0.89 each on average. These counts move charge from anions to cations, so they compare only between sites with like neighbours, and to about 0.03 electron. In our tests an imbalance of under 0.2 electron followed the gradient poorly.", "At Hf1 and Hf2, a coarser mesh of k-points may change the gradient by up to a quarter, or by 0.04 × 10²¹ V/m² where it is small.", "The remaining notes are on the crystal's structure and ground state.", "The crystal lies 99 meV per atom above another structure of this formula, a measured one (COD 1524524) in space group I4/mcm."]}, "run_times": {"this_property": ["r²SCAN single point with electric field gradients, 2 runs (6 atoms): 42 s (1,859 k-points) and 79 s (4,046 k-points) on 4 vCPUs (Intel Xeon).", "r²SCAN single point (6 atoms, 1,089 k-points): 36 s on 4 vCPUs (Intel Xeon).", "Together these used 10 vCPU-minutes."]}}